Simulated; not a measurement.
{"stack_from_the_bottom_up": "Al3Sc(111) | one sheet of graphene | Al3Sc(111)", "subject": "The electrical resistance and the adhesion of a thin crystalline layer between two conductors, as at the floor of a via in a chip's wiring.", "series": ["Conductors on both sides of one sheet of graphene (what changes is the conductor, and with it the match of the lattices)", "Liners between two crystals of Al3Sc(111) (what changes is the liner, which is one sheet, a film of about 1 nm, or a few such films)"], "method": {"structure": "Plane-wave PAW r²SCAN+rVV10 in our DFT code, at 0 K, with a smooth cutoff centred on 450 eV and no spin–orbit coupling. The slab has 152 atoms and 85 Å², with vacuum beyond it and a dipole correction. Its crystals share one plane lattice, at which each bulk was relaxed along the normal. Each lead's outer planes keep that bulk's spacing, and the upper ones move as one block. The rest was relaxed with 12 k-points in the plane and 0.2 eV of Gaussian smearing, without spin.", "search": "The learned potentials PET-MAD-XS and PET-MAD proposed forms, in 360 relaxations and short anneals. Those varied each crystal's translation and twin, and the number of each lead's atoms at its face (by whole formula units), which come from or go to its bulk. 2 of 2 independent searches ended within 0.01 J/m² of PET-MAD's lowest. r²SCAN+rVV10 relaxed 6 forms, and the lowest that kept both leads' crystals whole is given. The faces, their terminations and orientation, and the repeat were chosen, and not searched. The interfaces were kept sharp, so mixing and reaction weren't tried.", "resistance": "Landauer transmission at zero bias between two semi-infinite perfect crystals, from plane-wave PAW DFT in our DFT code, in r²SCAN, PBEsol and LAK (the meta-GGA of Lebeda, Aschebrock and Kümmel), all on one structure. The junction's potential comes from a slab of 248 atoms, with about 15 Å or more of each crystal, k-points that span 38 Å or more, a Gaussian smearing of 0.1 eV and no search for lower electronic states. Each crystal's potential comes from a bulk run of its own. The plane waves fade out smoothly around 390 eV in r²SCAN, 390 eV in PBEsol and 570 eV in LAK. The conductance per area, G, is averaged over the electrons' energies at 300 K, with the atoms at rest, and is summed over 1,170 inequivalent k-points in r²SCAN, which the program refined. With G₁ and G₂ the perfect crystals' ballistic conductances, the specific resistance is 1/G − (1/G₁ + 1/G₂)/2, a formula that takes the arriving electrons' directions to be randomised. 1 fΩ m² is 10⁻¹⁵ Ω m².", "adhesion": "The work of adhesion parts two materials. A bare lead is left with a perfect, pure face, for which any atoms come from or go to its bulk, and a film stays on its other side. The stack has the same layers from both ends, so only its upper side was parted. Each half keeps the stack's plane lattice, and was shaken and relaxed by r²SCAN+rVV10, with no search for reconstructions. The energies are single points with 22 k-points and 0.15 eV of smearing, extrapolated to none, each with a search for lower electronic states, which tries other magnetic orders in r²SCAN+rVV10 only. rev-vdW-DF2 and vdW-DF-cx use r²SCAN+rVV10's structures, scaled evenly to their own mean volume of the two leads."}, "checks_and_errors": {"resistance": "This method missed its lab check. On sharp joins of 27 pairs of elemental metals, the main method differed from the resistances measured in cold, mostly sputtered multilayers by a factor of 1.8 on average, with 16 too high, and several off by over threefold. A magnet counted by a quarter of the sum of its two spins' resistances. Without the 4 pairs that mix most in those samples the mean factor was 1.6. Where two pairs' measurements differ by over 75%, it ordered them rightly 83% of the time. Through a layer of h-BN it was many orders of magnitude under the one measurement, whose transferred sheet may not have been in clean contact. We found no usable measurement for a conducting liner, a residue or a compound's join. As a second code, SIESTA with TBtrans repeated 88 of our smaller junctions in PBEsol, on the same structures and by the same formula. Of those, 53 had a liner or residue, and 81 were drawn at random. It gave no result on 2 more. It hadn't finished 2 more. Our DFT code's whole resistance differed from SIESTA's by a median 1.9%, and by at most 17%.", "adhesion": "Works of adhesion missed our lab check, on 12 similar pairs, nearly all with Cu. Clean cells at 0 K differed from the measurements, most of which were made hot, by 99% of their size on average (10 too high).", "our_tests_of_these_stacks": "In 12 stacks, longer leads with refined k-points moved the resistance by under 4%, but by 9% through graphene. In eight, denser k-points moved the work by under 1%. Relaxing 4 Å more of each lead moved the work by up to 3%, and the resistance by up to 4% in six joins and by 5, 9 and 21% through three crystalline films. In 11 such stacks drawn at random, a search of twice the effort from another seed found a form over 0.01 J/m² lower once, by 0.08 J/m². The match matters more: Mo(001) | TiN(001) | Mo(001) had about three times the resistance and twice the adhesion with Mo[100] along TiN[110], atom for atom, as with their cube axes aligned, at 8:9 cells. ", "limits": "The film has no vacancies or grain boundaries, and its atoms are at rest, so it lacks a real film's own resistivity, and its resistance needn't rise with its thickness. A real liner is often amorphous, off its formula or oxidised. A small repeat has no widely spaced misfit dislocations, and fixes the crystals' orientation and strain."}, "layers_in_r²SCAN+rVV10": {"lower Al3Sc": {"crystal": "L12", "surface_cells": 3, "principal_strains_in_the_plane_percent": [-0.9, -0.9], "strain_along_the_normal_percent": 0.3}, "graphene": {"crystal": "graphene", "surface_cells": 16, "principal_strains_in_the_plane_percent": [0.9, 0.9], "height_from_its_lowest_atom_to_its_highest_A": 0.03, "mean_and_largest_distance_of_an_atom_from_its_crystal's_site_A": [0.0, 0.01], "least_angle_between_its_closest_rows_(zigzag_in_the_sheet)_and_those_of_the_crystal_below_deg": 30}, "upper Al3Sc": {"crystal": "L12", "surface_cells": 3, "principal_strains_in_the_plane_percent": [-0.9, -0.9], "strain_along_the_normal_percent": 0.3, "least_angle_between_its_closest_rows_(zigzag_in_the_sheet)_and_those_of_the_crystal_below_deg": 30, "orientation": "the lower lead's"}, "atoms_added_to_the_lower_and_the_upper_lead's_perfect_face": [0, 0]}, "resistance": {"by_method": {"r²SCAN": {"specific_resistance_fOhm_m2": 30.2, "conductance_per_fOhm_m2": 0.03127, "perfect_crystal's_ballistic_conductance_per_fOhm_m2": 0.55, "percent_of_channels_reflected": 94.3, "program's_estimate_of_the_k_sum's_error_in_the_conductance_percent": 1.0}, "PBEsol": {"specific_resistance_fOhm_m2": 22.5, "conductance_per_fOhm_m2": 0.04106, "perfect_crystal's_ballistic_conductance_per_fOhm_m2": 0.552, "percent_of_channels_reflected": 92.6, "program's_estimate_of_the_k_sum's_error_in_the_conductance_percent": 0.9}, "LAK": {"specific_resistance_fOhm_m2": 39.4, "conductance_per_fOhm_m2": 0.02428, "perfect_crystal's_ballistic_conductance_per_fOhm_m2": 0.55, "percent_of_channels_reflected": 95.6, "program's_estimate_of_the_k_sum's_error_in_the_conductance_percent": 0.9}}, "range_across_methods_as_percent_of_their_mean": 54.8, "what_it_adds_to_a_via_of_10_by_10_nm_in_r²SCAN_ohm": 302}, "adhesion": {"graphene | upper Al3Sc": {"work_of_adhesion_J_m2": {"r²SCAN+rVV10": 0.34, "rev-vdW-DF2": 0.35, "vdW-DF-cx": 0.38}, "work_functions_of_the_parted_faces_in_r²SCAN+rVV10_eV": {"lower half": 4.02, "upper half": 4.37}}}, "with_copper_for_comparison": {"Cu(111) | one sheet of graphene | Cu(111)": {"specific_resistance_fOhm_m2": {"r²SCAN": 21.9, "PBEsol": 17.9, "LAK": 26.0}, "work_of_adhesion_J_m2": {"r²SCAN+rVV10": 0.52, "rev-vdW-DF2": 0.4, "vdW-DF-cx": 0.48}}}, "bonds_and_charges_in_r²SCAN+rVV10": {"lower Al3Sc | graphene": {"spacing_of_the_two_first_layers_A": 3.68, "their_ranges_of_heights_A": [0.15, 0.03], "pairs_of_the_two_materials": {"Al-C": {"shortest_A": 3.7}, "Sc-C": {"shortest_A": 3.84}}, "atoms_at_the_interface": {"lower Al3Sc": {"Al": {"atoms": 9, "mean_bader_charge_e": -0.34}, "Sc": {"atoms": 3, "mean_bader_charge_e": 1.31}}, "graphene": {"C": {"atoms": 32, "mean_bader_charge_e": -0.01}}}}, "graphene | upper Al3Sc": {"spacing_of_the_two_first_layers_A": 3.67, "their_ranges_of_heights_A": [0.03, 0.15], "pairs_of_the_two_materials": {"C-Al": {"shortest_A": 3.65}, "C-Sc": {"shortest_A": 3.79}}, "atoms_at_the_interface": {"graphene": {"C": {"atoms": 32, "mean_bader_charge_e": -0.01}}, "upper Al3Sc": {"Sc": {"atoms": 3, "mean_bader_charge_e": 1.31}, "Al": {"atoms": 9, "mean_bader_charge_e": -0.34}}}}, "the leads' deeper relaxed planes": {"lower Al3Sc": {"Al": {"atoms": 18, "mean_bader_charge_e": -0.47}, "Sc": {"atoms": 6, "mean_bader_charge_e": 1.28}}, "upper Al3Sc": {"Sc": {"atoms": 6, "mean_bader_charge_e": 1.28}, "Al": {"atoms": 18, "mean_bader_charge_e": -0.47}}}, "net_bader_charge_e_per_nm2": {"lower Al3Sc": 0.3, "graphene": -0.6, "upper Al3Sc": 0.3}}, "structure": {"about": "The relaxed slab. Its first 24 atoms and its next 24 are perfect crystal, which the lower and the upper lead continue.", "cell_A": [[9.9069, 0.0, 0.0], [-4.9534, 8.5796, 0.0], [0.0, 0.0, 39.0]], "atoms_A": [["Al", -1.651, 5.72, 8.864], ["Al", 3.302, 2.86, 8.864], ["Al", 8.256, 0.0, 8.864], ["Al", 0.826, 1.43, 8.864], ["Al", 0.826, 7.15, 8.864], ["Al", 5.779, 4.29, 8.864], ["Al", 0.826, 4.29, 8.864], ["Al", 5.779, 1.43, 8.864], ["Al", -4.128, 7.15, 8.864], ["Sc", -1.651, 2.86, 8.864], ["Sc", 3.302, 0.0, 8.864], ["Sc", 3.302, 5.72, 8.864], ["Al", 1.651, 0.0, 6.5], ["Al", 1.651, 5.72, 6.5], ["Al", 6.605, 2.86, 6.5], ["Al", -0.826, 4.29, 6.5], ["Al", 4.128, 1.43, 6.5], ["Al", 4.128, 7.15, 6.5], ["Al", -0.826, 7.15, 6.5], ["Al", 4.128, 4.29, 6.5], ["Al", -0.826, 1.43, 6.5], ["Sc", -3.302, 5.72, 6.5], ["Sc", 1.651, 2.86, 6.5], ["Sc", 6.605, 0.0, 6.5], ["Sc", 0.088, 5.94, 30.595], ["Sc", 5.041, 3.08, 30.595], ["Sc", 0.088, 0.22, 30.595], ["Al", 2.565, 7.37, 30.595], ["Al", -2.389, 4.51, 30.595], ["Al", 2.565, 1.65, 30.595], ["Al", 2.565, 4.51, 30.595], ["Al", 7.518, 1.65, 30.595], ["Al", -2.389, 7.37, 30.595], ["Al", 5.041, 0.22, 30.595], ["Al", 5.041, 5.94, 30.595], ["Al", 0.088, 3.08, 30.595], ["Sc", 1.739, 3.08, 32.958], ["Sc", 6.692, 0.22, 32.958], ["Sc", -3.214, 5.94, 32.958], ["Al", 4.216, 4.51, 32.958], ["Al", -0.738, 1.65, 32.958], ["Al", -0.738, 7.37, 32.958], ["Al", 4.216, 1.65, 32.958], ["Al", 4.216, 7.37, 32.958], ["Al", -0.738, 4.51, 32.958], ["Al", 1.739, 5.94, 32.958], ["Al", 6.692, 3.08, 32.958], ["Al", 1.739, 0.22, 32.958], ["Al", -1.628, 5.718, 16.093], ["Al", 3.325, 2.862, 16.094], ["Al", 8.28, 0.001, 16.085], ["Al", 0.809, 1.407, 16.083], ["Al", 0.807, 7.129, 16.087], ["Al", 5.763, 4.268, 16.09], ["Al", 0.81, 4.313, 16.091], ["Al", 5.761, 1.451, 16.088], ["Al", -4.145, 7.175, 16.081], ["Sc", -1.655, 2.86, 15.945], ["Sc", 3.298, 0.0, 15.945], ["Sc", 3.298, 5.72, 15.946], ["Al", 1.63, 0.0, 13.64], ["Al", 1.629, 5.72, 13.641], ["Al", 6.583, 2.86, 13.641], ["Al", -0.815, 4.308, 13.643], ["Al", 4.138, 1.448, 13.642], ["Al", 4.137, 7.167, 13.641], ["Al", -0.816, 7.132, 13.642], ["Al", 4.138, 4.272, 13.643], ["Al", -0.816, 1.412, 13.642], ["Sc", -3.302, 5.72, 13.577], ["Sc", 1.652, 2.86, 13.577], ["Sc", 6.605, 0.0, 13.577], ["Al", -0.005, 2.86, 11.236], ["Al", 4.948, 0.0, 11.237], ["Al", 4.948, 5.72, 11.237], ["Al", -2.474, 7.154, 11.236], ["Al", 2.479, 4.294, 11.236], ["Al", 7.432, 1.434, 11.236], ["Al", 2.479, 1.426, 11.236], ["Al", 2.479, 7.145, 11.236], ["Al", -2.474, 4.285, 11.236], ["Sc", 0.0, 0.0, 11.25], ["Sc", -0.001, 5.72, 11.25], ["Sc", 4.953, 2.86, 11.25], ["C", -0.178, 1.353, 19.745], ["C", 7.252, 1.353, 19.736], ["C", 4.776, 1.353, 19.734], ["C", 2.298, 1.354, 19.734], ["C", 1.06, 3.499, 19.732], ["C", -1.416, 3.499, 19.726], ["C", 6.014, 3.499, 19.738], ["C", 3.536, 3.499, 19.731], ["C", 2.299, 5.644, 19.72], ["C", -0.178, 5.644, 19.742], ["C", -2.655, 5.644, 19.732], ["C", 4.775, 5.644, 19.726], ["C", 3.537, 7.789, 19.735], ["C", 1.061, 7.789, 19.731], ["C", -1.417, 7.789, 19.725], ["C", -3.894, 7.788, 19.74], ["C", -0.178, 2.783, 19.735], ["C", 7.252, 2.783, 19.73], ["C", 4.775, 2.783, 19.743], ["C", 2.298, 2.783, 19.732], ["C", 1.061, 4.928, 19.732], ["C", -1.417, 4.929, 19.733], ["C", 6.014, 4.929, 19.731], ["C", 3.537, 4.929, 19.719], ["C", 2.299, 7.074, 19.727], ["C", -0.178, 7.074, 19.734], ["C", -2.656, 7.073, 19.732], ["C", 4.775, 7.074, 19.734], ["C", 8.491, 0.638, 19.741], ["C", 6.014, 0.638, 19.733], ["C", 3.537, 0.639, 19.723], ["C", 1.06, 0.638, 19.745], ["Sc", 0.091, 5.94, 23.513], ["Sc", 5.045, 3.08, 23.513], ["Sc", 0.092, 0.22, 23.512], ["Al", 2.581, 7.346, 23.377], ["Al", -2.371, 4.488, 23.376], ["Al", 2.58, 1.628, 23.367], ["Al", 2.582, 4.534, 23.377], ["Al", 7.533, 1.673, 23.371], ["Al", -2.372, 7.391, 23.369], ["Al", 5.018, 0.222, 23.373], ["Al", 5.016, 5.939, 23.371], ["Al", 0.065, 3.08, 23.362], ["Sc", 1.738, 3.08, 25.882], ["Sc", 6.692, 0.22, 25.883], ["Sc", -3.215, 5.94, 25.883], ["Al", 4.206, 4.528, 25.816], ["Al", -0.748, 1.668, 25.816], ["Al", -0.748, 7.388, 25.816], ["Al", 4.205, 1.632, 25.816], ["Al", 4.206, 7.352, 25.817], ["Al", -0.748, 4.492, 25.816], ["Al", 1.76, 5.94, 25.818], ["Al", 6.714, 3.08, 25.818], ["Al", 1.761, 0.22, 25.818], ["Sc", 3.391, 0.22, 28.208], ["Sc", 3.391, 5.94, 28.209], ["Sc", -1.563, 3.08, 28.209], ["Al", 5.864, 1.655, 28.222], ["Al", -4.043, 7.374, 28.222], ["Al", 0.911, 4.514, 28.223], ["Al", 0.911, 7.365, 28.223], ["Al", 5.864, 4.506, 28.223], ["Al", 0.911, 1.645, 28.222], ["Al", 3.395, 3.08, 28.222], ["Al", 8.349, 0.22, 28.222], ["Al", -1.558, 5.94, 28.222]]}, "run_times": ["r²SCAN+rVV10 relaxation of a bulk crystal, in our DFT code (4 atoms): 16 s on 16 vCPUs (AMD EPYC).", "r²SCAN+rVV10 relaxation of a bulk crystal, in our DFT code (4 atoms): 7 s on 8 vCPUs (AMD EPYC).", "r²SCAN+rVV10 relaxation of the bulk crystals on their common plane lattice, in our DFT code (4 atoms): 58 s on 16 vCPUs (AMD EPYC).", "search for the stack's forms with the learned potentials PET-MAD-XS and PET-MAD, 2 runs (152 atoms): 1,130 to 1,149 s each on 16 vCPUs (AMD EPYC).", "r²SCAN+rVV10 relaxation of the stack, in our DFT code, which ended unfinished, 3 runs (152 atoms): 80 to 83 s each on one H200.", "r²SCAN+rVV10 relaxation of the stack, in our DFT code, 6 runs (148 to 152 atoms): 14 to 68 s each on one H200.", "r²SCAN+rVV10 single point of a strained bulk crystal, in our DFT code (4 atoms): 35 s on 16 vCPUs (AMD EPYC).", "r²SCAN+rVV10 single point, in our DFT code, 3 runs (60 to 152 atoms): 19 to 36 s each on one H200.", "r²SCAN+rVV10 relaxation of one of the parted halves, in our DFT code, 2 runs (60 to 92 atoms): 8 to 20 s each on one H200.", "rev-vdW-DF2 relaxation of a bulk crystal, in our DFT code (4 atoms): 16 s on 16 vCPUs (AMD EPYC).", "rev-vdW-DF2 single point, in our DFT code, 3 runs (60 to 152 atoms): 13 to 22 s each on one H200.", "vdW-DF-cx relaxation of a bulk crystal, in our DFT code (4 atoms): 14 s on 16 vCPUs (AMD EPYC).", "vdW-DF-cx single point, in our DFT code, 3 runs (60 to 152 atoms): 16 to 22 s each on one H200.", "r²SCAN transmission in our DFT code, 2 runs (248 atoms): 67 to 415 s each on one H200.", "PBEsol transmission in our DFT code, 2 runs (248 atoms): 66 to 390 s each on one H200.", "LAK transmission in our DFT code, 2 runs (248 atoms): 126 to 802 s each on one H200."]}